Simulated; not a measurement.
{"formula": "CuScTe2", "space_group": "C2/m", "property": "orbital make-up of the electronic states", "method": {"name": "r²SCAN+rVV10, with Löwdin's projections of the states", "program": "our DFT code", "known_error": "In our tests on 61 crystals, our DFT code and VASP agreed within 0.05 eV on a centre and 1 point on a share nine times in ten, but another choice of orbitals often changes a share by 10 to 60% of itself, and typically moves a centre by 0.1 eV, or by 0.3 for an early metal's d and 0.7 for a metal's p."}, "notes": ["Our DFT code projects the states on free atoms' orbitals, made orthogonal by Löwdin's method, and our own script averages over energy, so counts and shares are approximate.", "A shell's centre is the mean energy of the middle 80% of its filled states, over all its element's atoms, and its marks are the means around their 10% and 90% points. Its count includes its share of the bonds, so a formally empty shell has one too.", "Energies are from the valence-band top, and states are counted down to −12 eV, or −17 for Sc 3d, Te 5s and Te 5p. A shell may have gaps between its marks, so its centre is a mean and needn't be a level. Weight in a distant band can pull a mark far out, and the centre too.", "The shares of the highest filled and the lowest empty state are means over any states that are degenerate with them. Those within 0.3 eV can differ, since a flatter band nearby can outweigh that state.", "The rest of the states lies in shells that aren't named, such as most elements' outer s, or in no orbital, as between the atoms. Most metals' empty p shells aren't projected on, so their neighbours' counts and shares take in part of that weight.", "The d shell of Sc is wide enough to take in part of the neighbours' states, so its weight in the filled states can be too high.", "These states are calculated without spin–orbit coupling, which would split Te 5p, and could mix or swap the make-up of the band edges.", "The remaining notes are on the crystal's structure and ground state.", "The ground state's two gaps alone don't show whether spin–orbit coupling has inverted the bands.", "r²SCAN+rVV10 puts Cu's and Ag's filled d levels too high, so such a compound's gap is typically 0.6 to 1.1 eV too narrow, and can close.", "With spin–orbit coupling a gap in r²SCAN+rVV10 is usually too narrow, unless the bands are inverted, so it needn't be nearer the real one than the gap without."], "caution": "The crystal's structure or ground state is in some doubt; see the notes after the results.", "structure": {"cell": {"a": 15.099, "b": 4.141, "c": 7.174, "beta": 116.93}, "sites": [["Cu", "4i", 0.0642, 0, 0.4122], ["Sc", "4i", 0.2606, 0, 0.2764], ["Te", "4i", 0.1276, 0, 0.8107], ["Te", "4i", 0.3795, 0, 0.7236]], "relaxed_in": "r²SCAN+rVV10", "starting_structure": "a calculated one, made by putting other elements into a structure from the Materials Project or the Crystallography Open Database and relaxing it with the learned potential PET-OMat"}, "values": {"filled_shells": {"Cu 3d": {"electrons_per_atom": 9.8, "centre_eV": -2.95, "lower_mark_eV": -4.1, "upper_mark_eV": -1.7}, "Sc 3d": {"electrons_per_atom": 1.8, "centre_eV": -2.82, "lower_mark_eV": null, "upper_mark_eV": -1.2}, "Te 5s": {"electrons_per_atom": 1.8, "centre_eV": -11.8, "lower_mark_eV": -12.4, "upper_mark_eV": -9.2}, "Te 5p": {"electrons_per_atom": 4.7, "centre_eV": -3.36, "lower_mark_eV": -5.3, "upper_mark_eV": -1.3}}, "shares_within_0.3_eV_of_the_valence_band_top_percent": {"Te 5p": 71, "Cu 3d": 16, "Sc 3d": 9, "Te 5s": 1, "the rest": 3}, "shares_within_0.3_eV_of_the_conduction_band_bottom_percent": {"Sc 3d": 75, "Te 5p": 9, "Cu 3d": 4, "Te 5s": 1, "the rest": 11}, "shares_of_the_highest_filled_state_percent": {"Te 5p": 76, "Cu 3d": 15, "Sc 3d": 5, "the rest": 3}, "shares_of_the_lowest_empty_state_percent": {"Sc 3d": 81, "Te 5p": 6, "Cu 3d": 3, "the rest": 9}}, "ground_state": {"method": "r²SCAN+rVV10", "program": "our DFT code", "energy_above_hull_meV_per_atom": 14, "magnetic_order": "none"}, "notes_on_the_results": {"notes": ["Part of Sc 3d lies far down, among the s bands, which pull its lower mark down to −7.5 eV, so that isn't given as a value.", "The remaining notes are on the crystal's structure and ground state.", "Another structure of this formula, one built by analogy with a form of AgScS₂, in space group R3m, lies 6 meV per atom below the crystal."]}, "run_times": {"this_property": ["Our DFT code, r²SCAN+rVV10 single point with density of states (8 atoms, 320 k-points, 1,764-point k-mesh for the density of states): 46 s on 16 vCPUs (AMD EPYC)."]}}